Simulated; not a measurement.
{"formula": "MoPt6Cu", "space_group": "P4/mmm", "property": "magnetic ground state among collinear orders", "method": {"name": "r²SCAN", "program": "dft", "known_error": "On metals with no moment on V to Ni or in an f shell in our tests, it told rightly whether a magnet has a net moment or is an antiferromagnet in 4 of 7, gave moments to 7 of 18 that have no magnetic order, and made weak magnets' moments several times too large. Its competing phases and elements may have used any of our builds. Put on one zero, their energies agreed within 0.13 meV per atom in nine of ten, but about one magnetic run in fifty ended in another state."}, "notes": ["The moments are spins alone, and a site's is that within a sphere whose radius is about 0.4 of its atom's shortest bond.", "The values with spin–orbit coupling rest on a further run, with no atom moved and the spins started along c. All the others leave it out."], "caution": "Some of these results are doubtful; see the notes after them.", "structure": {"cell": {"a": 3.919, "c": 7.71}, "sites": [["Mo", "1a", 0, 0, 0], ["Pt", "1c", 0.5, 0.5, 0], ["Pt", "1d", 0.5, 0.5, 0.5], ["Pt", "4i", 0, 0.5, 0.2492], ["Cu", "1b", 0, 0, 0.5]], "relaxed_in": "r²SCAN", "starting_structure": "a calculated one from the Open Quantum Materials Database"}, "values": {"magnetic_order": "antiferromagnetic", "kind_of_order_is_decided_in_this_method": false, "net_moment_μB_per_formula_unit": 0.0, "site_moments_μB": {"Mo": [0.3, -0.3]}, "with_spin_orbit": {"sizes_of_spin_moments_μB": {"Mo": 0.27}}, "without_it_on_the_same_k_points": {"sizes_of_spin_moments_μB": {"Mo": 0.29}}, "list_of_orders": [{"order": "the ground state's order (spins opposed in none of the Mo–Mo pairs at 3.92 Å and all at 7.71 Å)", "energy_meV_per_magnetic_atom": -2.7}, {"order": "parallel spins", "energy_meV_per_magnetic_atom": 0}, {"order": "spins opposed in all of the Mo–Mo pairs at 3.92 Å and all at 7.71 Å (0.2 μB on Mo)", "energy_meV_per_magnetic_atom": 0.6}, {"order": "no moments", "energy_meV_per_magnetic_atom": 4.1}]}, "ground_state": {"method": "r²SCAN", "program": "dft", "energy_above_hull_meV_per_atom": 19}, "notes_on_the_results": {"notes": ["By their coarse meshes of k-points, the list's energies can be several meV off.", "The crystal lies 19 meV per atom above another structure of this formula, one built by analogy with a form of UPt₆Cu, in space group P4/mmm too but with its atoms arranged differently.", "The magnetic order is undecided, since the lowest states are too close to rank with confidence. The values are for one of them. Spins are parallel out to 5.54 Å, and opposed in all of the Mo–Mo pairs at 7.71 Å and in none at 7.84 Å. The spins form alternating (001) layers, 7.7 Å apart. DFT often gives a metal weak moments that the real one lacks, so this one's may not be real.", "This is the lowest state found from seven collinear starts. The list's distances and energies, per Mo, are from rougher runs with fewer k-points, on the structure relaxed from parallel spins. With the full k-points, and relaxed only where that promised a gain, this state lies 1.5 meV per Mo below parallel spins. Relaxing this order promised next to no gain, so its structure is the one to which the parallel start relaxed."]}}